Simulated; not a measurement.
{"title": "A matched pair for the selective deposition of Mo: Mo(PhEt)₂, with no inhibitor, on Pt(111) and on SiO₂", "precursor": "Mo(PhEt)₂ [bis(ethylbenzene)molybdenum]", "co-reactant": "H₂ [hydrogen]", "series": ["Selective deposition: Mo(PhEt)₂ [bis(ethylbenzene)molybdenum], with no inhibitor, on two surfaces. The first is each member in turn, and the second is amorphous SiO₂ with 4.1 OH per nm²", "Selective deposition: each precursor, with no inhibitor, on two surfaces. The first is bare Pt(111), and the second is amorphous SiO₂ with 4.1 OH per nm²"], "method": "Plane-wave PAW DFT, on periodic slabs. Learned potentials quenched any glass and proposed the poses and paths, and r²SCAN+rVV10 refined the lowest, so it gives the structures, bond lengths and charges. The other functionals' energies are single points on those structures, with hybrids only where the slab has a gap. A lower pose or path may exist, and only a few sorts of first reaction were searched.", "known_errors": "Such calculations failed our test of whether they predict a measured selectivity. A kinetic rule, which we fixed beforehand, turned their energies into a call of growth on one surface, on the other, or with no selectivity. It was right for 22 of 50 published cases (44%), where always saying “no selectivity” is right for 25. Of the 25 selective cases it got 6 and had 3 backwards, and it called 9 of the other 25 selective. Where all the functionals agreed it was right for 19 of 38. On 24 further cases it got 11, as does that same guess. This tests the slabs, the energies and that rule together, and says nothing of any one energy's accuracy. The simpler comparisons of rates that are given here weren't tested themselves, and neither they nor the methods' agreement should be read as a forecast of whether or where a film grows. Each surface is one small, ideal patch, which is taken to stay as it is. A rate is that of the most reactive site that was found, however scarce, so a face with few such sites can seem as reactive as one with many. Steps, grain boundaries, dirt, later reactions, the precursor's decomposition in the gas and the growth of nuclei are left out, so a ratio of first steps' rates isn't a film's selectivity. This method's transition states missed our check against measurements: r²SCAN+rVV10 put 18 of 19, mostly of small molecules on silicon and metals, lower against the gas than experiments do, and was off by 0.38 eV on average (76% of their mean size, or 3.7 decades in a rate at 250 °C), and rev-vdW-DF2 by 0.30 eV (59%). A second check judged r²SCAN+rVV10's mean errors by pass marks that we fixed beforehand. Its measurements are mostly of small molecules, and its desorptions mostly of weakly bound ones, near 200 K. The 55 free-energy barriers to desorption from metals were 22% off, mostly too high, which passes, but is no better than guessing one value for all (rev-vdW-DF2 was 30% off, mostly too low, and misses). Without Au and Ag r²SCAN+rVV10's error is 32%, which would miss. The 31 on bare oxides and graphite were 18% off, which passes (rev-vdW-DF2 was 29% off, and misses). The 20 prefactors of desorption were 1.5 decades off, mostly too high, which only just passes, but is no better than guessing one value for all. The 16 free-energy barriers to a first reaction on metals were 26% off, mostly too low, which misses (rev-vdW-DF2 was 26% off, mostly too low, and misses). The 14 free-energy barriers to a layer's decomposition on metals were 51% off, mostly too high, which misses, and is no better than guessing one value for all (rev-vdW-DF2 was 50% off, and misses). The worst was four times too high, in a perfect layer that left its fragments no free site, and 3 more layers gave no value. The 10 chances that a precursor reacts at a collision were 4.2 decades off, too high in 8, which misses, and is no better than guessing one value for all (rev-vdW-DF2 was 4.0 decades off, too high in 8, and misses). About half of those references are our estimates from the dose that saturates a face, whereas the calculation is for its best site. The 12 chances that H₂ or CH₄ reacts at a collision with a metal were 1.6 decades off, too high in 12, which passes (rev-vdW-DF2 was 1.0 decades off, too high in 10, and passes). The 43 full layers' densities were 27% off, which misses. On metals the outcome was right for 42 of 43 molecules that react on heating, and 18 of 27 that leave whole, which misses. Another 5 of its slowest cases hadn't ended. No rate was checked for a precursor of Mo, Ru or Hf, on a native oxide, or for any precursor on a layer. The SiO₂ slab isn't in its lowest form. The values here count from the slab as it was prepared, unless they say otherwise.", "definitions": "Energies are electronic ones, in eV, with no zero-point term. A binding energy, a top and a reaction energy count from the surface and the molecule apart, and are negative where they lie lower. A reaction's top is its highest saddle, or what stands in for one, and its products may lie higher still. Its barrier is that top above the whole molecule's bound state, as it's given. No barrier was searched between that state and the gas or a path's start, so the desorption barrier is taken as the binding's size. A reaction's values are those of the site where its path was followed, and its product may lie lower at another. A table of the fastest reaction's rates takes each method's own fastest at each temperature. A star marks what is bound to the surface, and ·H a molecule or ligand that has taken up a hydrogen.", "rates": {"about": "Rates are by transition-state theory, from each named method's energies on r²SCAN+rVV10's structures, with a value for each temperature. The spread is the range of the methods' logarithms. rev-vdW-DF2 and optB88-vdW are close kin, so their agreement shows little. Gases are ideal, with their translation, rigid rotation, symmetry number and spin. Calculated vibrations are r²SCAN+rVV10's harmonic ones, of the whole molecule and of the surface's light atoms that it engages. A small imaginary one counts as real, and any under 50 cm⁻¹ is raised to that. Estimated vibrations come from a rule of ours, which turns a gas's rigid motions into soft vibrations and is fitted to calculated ones, so their prefactors are only typical ones. On 919 calculated states, most of them outside that fit, it misses the free energy's thermal part by 12% on average (about 13-fold in a rate at 280 °C), and by far more with bulky ligands, so it's shifted to match a like calculated state where there is one. Where H₂ meets a precursor's fragment, the estimate for a top or an added product is instead the median of the like calculated ones, which misses those by 7% on average. Every site is taken to cover 0.2 nm², to match the calculated one, to ignore its neighbours and to trap each molecule that strikes it while it's empty. Desorption follows from that by detailed balance. “At once” marks a constant over kT/h, about 10¹³ s⁻¹, where this theory fails and no spread is given. A reaction's rate is how fast an unreacted site is converted for good, if that were its only reaction. A product can fall back until its by-product leaves, or until a further step uses it up, which is assumed to take a second. Only the time that a site spends unreacted is counted, so a rate can exceed that step's. A reaction with no barrier, whose product lies below the bound molecule, is taken straight from the gas, with no wait as that molecule, so its rate is an upper limit. An H atom that splits off an arriving molecule on a metal is assumed not to return. The rate includes the wait for a molecule, so it can't exceed the collisions, and methods that all reach that limit may still differ on the barrier. Tunnelling, other conformers and a weakly bound molecule's free gliding are left out, so the spread isn't the whole error. These are single steps on an ideal face, and not rates of growth.", "celsius": [150, 250, 350], "pressures_Pa": {"precursor": 10, "co-reactant": 100}}, "surfaces": {"Pt(111)": {"is": "bare Pt(111)", "work_function_eV": {"r²SCAN+rVV10": 5.82}}, "SiO₂": {"is": "amorphous SiO₂ with 4.1 OH per nm²", "note": "This is one patch of 1.5 nm² of one glass, whose sites differ from each other and from other patches'. It has strained small rings, and hollows about 5 Å deep.", "slab's_band_edges_from_the_vacuum_eV": {"r²SCAN+rVV10": {"highest_filled": -8.15, "lowest_empty": -1.93}, "HSE06-D3(BJ)": {"highest_filled": -9.09, "lowest_empty": -1.75}}}}, "precursor_on_the_clean_surfaces": {"Pt(111)": {"cell": "1.07 nm², 64 atoms before the gas, 3×3 k-points and 570 eV", "doubts": ["Some of these results are doubtful; see the notes after them."], "whole_molecule": {"held_by": "3 bonds between its Mo and the face's Pt and 5 bonds between its C and the face's Pt", "shortest_distances_Å": {"its Mo to the face's Pt": 2.6, "its C to the face's Pt": 2.08}, "its_most_stretched_bond": "Mo–C, by 57%", "bader_charge_of_the_bound_molecule_e": 0.67, "binding_energy_eV": {"r²SCAN+rVV10": -3.74, "rev-vdW-DF2": -2.86, "optB88-vdW": -2.89, "spread": "0.88 eV (24%)"}, "vibrations": "calculated", "desorption": {"log10_prefactor_per_second_at_250_C": 20.8, "log10_rate_constant_per_second": {"r²SCAN+rVV10": [-24.4, -15.7, -9.9], "rev-vdW-DF2": [-13.8, -7.2, -2.7], "optB88-vdW": [-14.3, -7.5, -3.0], "spread": [10.6, 8.5, 7.2]}}}, "fastest_reaction_by_r²SCAN+rVV10_at_250_C": {"equation": "Mo(PhEt)₂ → Mo(PhEt)* + PhEt*", "doubts": ["Some of these results are doubtful; see the notes after them."], "sort": "scission of its Mo–PhEt bond", "lengths_at_its_top_Å": {"Mo–C, parting": 4.1}, "bader_charge_of_the_gas's_atoms_at_its_end_e": 1.14, "barrier_eV": {"rev-vdW-DF2": 0.59, "optB88-vdW": 0.28}, "reaction_energy_eV": {"r²SCAN+rVV10": -3.88, "rev-vdW-DF2": -3.28, "optB88-vdW": -3.69, "spread": "0.60 eV (15%)"}, "vibrations": "calculated and estimated", "log10_prefactor_per_second_at_250_C": 15.4, "notes_on_the_results": {"doubts": ["A constrained structure stands in for its transition state, so its rate is rough.", "On its path the molecule comes near its periodic image, so the values include that contact."]}}, "other_reactions": [{"equation": "Mo(PhEt)₂ → C₁₆H₁₉Mo* + H*, by C–H scission", "doubts": ["Some of these results are doubtful; see the notes after them."], "r²SCAN+rVV10": {"reaction_energy_eV": -3.74}, "notes_on_the_results": {"doubts": ["On its path the molecule comes near its periodic image, so the values include that contact.", "Its reaction energy is that of a lower form of the product, to which no way was calculated."]}}], "notes_on_the_results": {"doubts": ["The bound molecule comes within 2.7 Å of its periodic image, so its energy includes that contact.", "The bound molecule has a bond far longer than in the gas (Mo–C, by 57%), so it's only loosely called whole. Its binding, and the barriers that count from it, are those of a molecule that has already opened or partly come apart."]}}, "SiO₂": {"whole_molecule": {"held_by": "no bond or hydrogen bond, going by distances", "shortest_distances_Å": {"its Mo to the face's H": 2.83}, "bader_charge_of_the_bound_molecule_e": 0.12, "binding_energy_eV": {"r²SCAN+rVV10": -1.25, "rev-vdW-DF2": -1.07, "optB88-vdW": -1.46, "HSE06-D3(BJ)": -1.32, "ωB97M-V": -1.36, "spread": "0.39 eV (31%)"}, "vibrations": "calculated", "desorption": {"log10_prefactor_per_second_at_250_C": 18.4, "log10_rate_constant_per_second": {"r²SCAN+rVV10": [5.3, 7.8, 9.5], "rev-vdW-DF2": [7.4, 9.5, 10.9], "optB88-vdW": [2.8, 5.8, 7.8], "HSE06-D3(BJ)": [4.4, 7.1, 8.9], "ωB97M-V": [4.0, 6.8, 8.6], "spread": [4.6, 3.7, 3.1]}}}, "fastest_reaction_by_r²SCAN+rVV10_at_250_C": {"equation": "O–H* + Mo(PhEt)₂ → O–Mo(PhEt)(PhEt·H)*", "doubts": ["Its top is the highest structure on the lowest way through all that DFT's search calculated, and may be no true saddle.", "Some of these results are doubtful; see the notes after them."], "sort": "addition of the face's O–H to its PhEt ligand and its Mo", "lengths_at_its_top_Å": {"O–H, parting": 2.18, "H–C, forming": 1.13, "Mo–O, forming": 3.33}, "bader_charge_of_the_gas's_atoms_at_its_end_e": 0.81, "barrier_eV": {"r²SCAN+rVV10": 1.15, "rev-vdW-DF2": 1.02, "optB88-vdW": 0.96, "HSE06-D3(BJ)": 1.23, "spread": "0.27 eV (23%)"}, "reaction_energy_eV": {"r²SCAN+rVV10": -1.13, "rev-vdW-DF2": -1.01, "optB88-vdW": -1.49, "HSE06-D3(BJ)": -1.05, "spread": "0.48 eV (42%)"}, "vibrations": "calculated", "log10_prefactor_per_second_at_250_C": 12.7, "notes_on_the_results": {"doubts": ["An approximate top stands in for its transition state, so its rate is rough. By r²SCAN+rVV10 at 250 °C its product mostly falls back, so its rate rests on the assumed further step, and would be higher if that is quicker.", "Its reaction energy is that of a lower form of the product, to which no way was calculated."]}}, "other_reactions": [{"equation": "Mo(PhEt)₂ → Mo(PhEt)* + PhEt", "doubts": ["Some of these results are doubtful; see the notes after them."], "r²SCAN+rVV10": {"reaction_energy_with_the_by_product_in_the_gas_eV": 1.58}, "notes_on_the_results": {"doubts": ["Its top is a constrained structure, and no saddle."]}}]}}, "co_reactant_on_the_clean_surface": {"Pt(111)": {"cell": "1.07 nm², 64 atoms before the gas, 3×3 k-points and 570 eV", "doubts": ["Some of these results are doubtful; see the notes after them."], "whole_molecule": {"held_by": "no bond or hydrogen bond, going by distances", "shortest_distances_Å": {"its H to the face's Pt": 2.55}, "bader_charge_of_the_bound_molecule_e": -0.01, "binding_energy_eV": {"r²SCAN+rVV10": -0.08, "rev-vdW-DF2": -0.05, "optB88-vdW": -0.07, "spread": "0.03 eV"}, "vibrations": "calculated", "desorption": {"log10_prefactor_per_second_at_250_C": 11.1, "log10_rate_constant_per_second": {"r²SCAN+rVV10": [11.1, 11.1, 11.1], "rev-vdW-DF2": [11.4, 11.4, 11.3], "optB88-vdW": [11.2, 11.2, 11.2], "spread": [0.3, 0.3, 0.2]}}}, "fastest_reaction_by_r²SCAN+rVV10_at_250_C": {"equation": "H₂ → H* + H* (one of its paths)", "doubts": ["Some of these results are doubtful; see the notes after them."], "sort": "a reaction in which its H–H bond parts", "bader_charge_of_the_gas's_atoms_at_its_end_e": -0.01, "reaction_energy_eV": {"r²SCAN+rVV10": -1.05, "optB88-vdW": -0.69}, "vibrations": "calculated", "notes_on_the_results": {"doubts": ["No barrier was found on the path to its product. By r²SCAN+rVV10 at 250 °C its H could return within a second, so its rate holds only if that H is carried off."]}}, "log10_rate_of_the_fastest_reaction_per_site_per_second": {"r²SCAN+rVV10": [6.3, 6.2, 6.2], "rev-vdW-DF2": [6.3, 6.2, 6.2], "optB88-vdW": [6.3, 6.2, 6.2], "spread": [0.0, 0.0, 0.0]}, "other_reactions": [{"equation": "H₂ → H* + H* (one of its paths)", "doubts": ["Some of these results are doubtful; see the notes after them."], "r²SCAN+rVV10": {"top_eV": -0.06, "reaction_energy_eV": -1.05}, "notes_on_the_results": {"doubts": ["Its saddle is very loose, or another motion's."]}}], "notes_on_the_results": {"doubts": ["The program warned of the electronic state or energy of the bound molecule (unconfirmed nonmagnetic state)."]}}}, "comparison": {"about": "These are calculated steps on ideal slabs, and no forecast of whether or where a film grows, even where the methods agree. A rule that we built on such steps called 22 of 50 published cases of selective deposition rightly (44%), where always saying “no selectivity” gets 25. What follows comes from the same states as the rates above. The precursor's uptake is how often an empty site gains it for at least a second. Where the bound molecule stays that long, every collision is assumed to count, less any that a calculated saddle before that state turns back. Otherwise it's the collisions times the chance of its likeliest reaction that leaves its central atom there. It has a range where a product can fall back or carry that atom off, or where the whole molecule, if it ignored its neighbours, would fill most sites but leaves within a second, as the further step that uses that state up takes a second or no time. Where r²SCAN+rVV10 has a by-product leave within that second, its calculated exit is the further step, and gives no range.", "log10_of_the_precursor's_uptake_on_Pt(111)_over_that_on_SiO₂": {"r²SCAN+rVV10": ["5.9 to 7.4", "5.9 to 9.7", "5.9 to 11.3"], "rev-vdW-DF2": ["6.5 to 8.9", "6.4 to 10.9", "6.3 to 12.3"], "optB88-vdW": ["0.0 to 3.2", "2.0 to 6.3", "2.6 to 8.4"], "spread": [6.5, 4.6, 3.9]}, "at_250_C": "By r²SCAN+rVV10, on Pt(111) the precursor binds by 3.7 eV and stays, and is assumed to be taken up at every collision, which is an upper limit, as any barrier on its way in is left out. On Pt(111) its bound state already has a bond far longer than in the gas, and so is partly reacted. On SiO₂ the precursor is taken up by reacting (O–H* + Mo(PhEt)₂ → O–Mo(PhEt)(PhEt·H)*), at very roughly 10^-6 s⁻¹, or at very roughly 10^-2 s⁻¹ if that product, which can fall back, is used up at once. On SiO₂ the top is approximate, so the rate is rough. On SiO₂ that reaction may have an easier way than the one that is given, so the rate may be too low. Its calculated uptake is at least tenfold faster on Pt(111) by all 3 methods."}, "run_times": {"about": "Measured hours of all the calculations that this pair draws on, most of which other records share. A card is a GPU.", "programs": ["dft", "dft", "PET-MAD-S 1.6.0", "dft-python", "simple-dftd3 1.7"], "r²SCAN+rVV10": {"core_hours": 1706.1, "card_hours": 1.13}, "rev-vdW-DF2": {"core_hours": 62.01}, "optB88-vdW": {"core_hours": 56.45}, "HSE06-D3(BJ)": {"core_hours": 58.28, "card_hours": 0.09}, "ωB97M-V": {"core_hours": 278.64, "card_hours": 0.13}, "searches, and other runs": {"core_hours": 305.08, "card_hours": 0.23}}}